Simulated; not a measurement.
{"formula": "C13H14ClN5", "space_group": "P-1", "property": "effective masses", "method": {"name": "r²SCAN+rVV10 without spin–orbit coupling or phonons, as the bare bands' conductivity masses, averaged over each edge's carriers at 300 K", "program": "The DFT code and BoltzTraP2 26.3.1"}, "notes": ["A carrier's mass is the harmonic mean over directions.", "The distance to the next band is the least at one k-point, among the states within 0.1 eV of the edge.", "A density-of-states mass gives the effective density of states at 300 K, and can lie under the conductivity mass where a band isn't parabolic.", "Coordinates of k are in the reciprocal axes of the conventional cell.", "The remaining notes are on the crystal's structure and ground state.", "In a crystal of molecules, the gap in r²SCAN+rVV10 was typically 35 to 45% narrower than by G₀W₀ in our tests."], "structure": {"cell": {"a": 5.844, "b": 7.854, "c": 13.296, "alpha": 85.87, "beta": 83.64, "gamma": 76.68}, "sites": [["C", "2i", 0.0055, 0.4528, 0.3464], ["C", "2i", 0.0447, 0.0175, 0.6415], ["C", "2i", 0.0673, 0.4529, 0.7393], ["C", "2i", 0.0808, 0.091, 0.1931], ["C", "2i", 0.102, 0.9204, 0.7295], ["C", "2i", 0.1073, 0.5922, 0.188], ["C", "2i", 0.1788, 0.2214, 0.9208], ["C", "2i", 0.1894, 0.9001, 0.3702], ["C", "2i", 0.1973, 0.7228, 0.9179], ["C", "2i", 0.2239, 0.219, 0.0313], ["C", "2i", 0.2483, 0.4117, 0.3558], ["C", "2i", 0.2435, 0.7228, 0.0278], ["C", "2i", 0.3575, 0.9256, 0.2922], ["H", "2i", 0.1193, 0.5895, 0.5965], ["H", "2i", 0.183, 0.0277, 0.5814], ["H", "2i", 0.1934, 0.0873, 0.8982], ["H", "2i", 0.2138, 0.5879, 0.8964], ["H", "2i", 0.2531, 0.422, 0.7505], ["H", "2i", 0.2393, 0.8214, 0.4379], ["H", "2i", 0.2444, 0.3488, 0.0492], ["H", "2i", 0.2627, 0.8524, 0.0461], ["H", "2i", 0.2831, 0.8528, 0.7368], ["H", "2i", 0.3157, 0.2737, 0.875], ["H", "2i", 0.3346, 0.7742, 0.872], ["H", "2i", 0.3873, 0.1246, 0.0442], ["H", "2i", 0.4078, 0.6295, 0.0403], ["H", "2i", 0.456, 0.1309, 0.7015], ["N", "2i", 0.0343, 0.1703, 0.0992], ["N", "2i", 0.0551, 0.6725, 0.0959], ["N", "2i", 0.3082, 0.0187, 0.2061], ["N", "2i", 0.338, 0.5478, 0.2038], ["N", "2i", 0.4062, 0.4571, 0.2878], ["Cl", "2i", 0.3577, 0.2938, 0.4627]], "relaxed_in": "r²SCAN+rVV10", "starting_structure": "a measured one from the Crystallography Open Database"}, "values": {"electron_mass_mₑ": 13, "electron_masses_by_direction_mₑ": {"at 14° from c": 8.0, "at 26° from a": 16, "at 17° from the normal to the ac plane": 30}, "electron_density_of_states_mass_mₑ": 7.7, "effective_density_of_conduction_states_at_300_K_per_cm3": 5.3e+20, "conduction_bottom_at": "zone-boundary point k = (0, 0, 0.5)", "distance_to_the_next_conduction_band_eV": 0.03, "hole_mass_mₑ": 6.3, "hole_masses_by_direction_mₑ": {"at 4° from b": 2.7, "at 16° from the normal to the bc plane": 11, "at 10° from the normal to the ab plane": 47}, "hole_density_of_states_mass_mₑ": 6.0, "effective_density_of_valence_states_at_300_K_per_cm3": 3.7e+20, "valence_top_at": "zone-boundary point k = (0, 0, 0.5)", "distance_to_the_next_valence_band_eV": 0.2}, "ground_state": {"method": "r²SCAN+rVV10", "program": "dft", "energy_above_hull_meV_per_atom": 270, "magnetic_order": "none"}, "notes_on_the_results": {"notes": ["The remaining notes are on the crystal's structure and ground state.", "Its volume ends 6% smaller than in the measured structure from which it began. The calculation leaves out thermal and zero-point expansion."], "on_the_method": {"known_error": "We have no test on crystals of molecules or on bands as narrow as its electrons' and holes', whose masses depend strongly on the functional, and whose real carriers often hop as small polarons."}}, "run_times": {"this_property": ["r²SCAN+rVV10 single point with band energies, 5 runs (66 atoms, 18 k-points): from 39 s (bands at 53 k-points) to 2.0 min (bands at 174 k-points) on 16 vCPUs (Intel Xeon), summing to 7.0 min.", "BoltzTraP2, band interpolation and Boltzmann transport (66 atoms, 4 bands, 480 irreducible k-points): 4 s on 4 vCPUs (Intel Xeon).", "Together these used 1.9 vCPU-hours."]}}